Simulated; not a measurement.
{"formula": "Cu2ZnSnSe4", "space_group": "I-42m", "property": "the electronic and static permittivities, Born charges and optical vibrations at Γ", "method": {"name": "the dielectric response, starting from the crystal as relaxed in HSE06", "program": "Our DFT code for the ground state", "in_general": "Perturbation theory gives the electronic permittivity and, except in most magnets, the Born charges. Where it can't take the ground state's functional, another stands in. Harmonic vibrations give the ions' part. Against measurements, r²SCAN's electronic permittivity was typically 5% off (HSE06's 2%), at worst 31% high or 66% low, and the top frequency 3%. Across 120 crystals, r²SCAN's static permittivity was typically 4% off below 20, and 21% above. Our DFT code gives the electrons' response and force constants. A repeat uses VASP. Our own scripts take slopes where runs give only forces or Berry phases, impose symmetry and sum rules, find the modes, and apply Gonze and Lee's formulas."}, "values": {"electronic_permittivity": null, "static_permittivity": null, "refractive_index": null, "birefringence": null, "lowest_optical_vibration_at_Γ_in_cm⁻¹": null, "highest_vibration_at_Γ_without_the_longitudinal_shift_in_cm⁻¹": null, "highest_vibration_at_Γ_with_the_longitudinal_shift_in_cm⁻¹": null}, "structure": {"cell": {"a": 5.714, "c": 11.49}, "sites": [["Cu", "4d", 0, 0.5, 0.25], ["Zn", "2a", 0, 0, 0], ["Sn", "2b", 0, 0, 0.5], ["Se", "8i", 0.2442, 0.2442, 0.1319]], "relaxed_in": "HSE06", "starting_structure": "a calculated one from the Materials Project"}, "notes_on_the_results": {"notes": ["Permittivity: no result. Its electrons found their state only from a start with a U, so the response's own runs could settle in another."], "on_the_method": {"caveats": ["This is the stannite ordering. Neutron studies find the kesterite ordering, with Cu and Zn partly mixed."]}}}